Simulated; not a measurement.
{"material": "amorphous Ni₆₁Cu₁₆Ca₁₃Ti₁₀", "family": "amorphous metals", "design": {"base": "Ni", "second": "Ca", "second_percent": 13, "third": "Ti", "third_percent": 10, "fourth": "Cu", "fourth_percent": 16}, "nominal_atomic_percent": {"Ca": 13.0, "Cu": 16.0, "Ni": 61.0, "Ti": 10.0}, "method": "One cell of this glass, which learned potentials quenched from the melt and DFT then relaxed. One cell's values scatter about the glass's. So fast a quench leaves more disorder than a real glass has, and the composition may really crystallise or unmix. VASP then calculated the cells in r²SCAN at one k-point, without spin. A cell counts as relaxed if no force is over 0.15 eV/Å. For the moduli, our DFT code relaxed the atoms of this cell further, to a tolerance of 0.01 eV/Å, in r²SCAN at one k-point, at VASP's volume and with spin treated as in VASP. No atom moved by more than 0.05 Å. Our DFT code then relaxed the atoms again under each of six strains, at ±1%. A cell gives no moduli if an atom then moves by over 0.15 Å. One k-point is coarse for a metal, so a finer mesh could move the moduli either way. The moduli are Voigt's averages, an upper bound. Neighbours are counted within the mean of their solid-angle shells, and their means are over the atoms. The mean bond length averages each kind of bond's median. The formation energy is from the elements' crystals and molecules, whose runs had their own cutoff and k-meshes, with no correction.", "check_against_measurements": {"summary": "Against measurements on amorphous metals, this method's mean error, and its root-mean-square error in a change, were: density 3% high and 9% (31 cases); Young's modulus 9% low and 17% (58 cases, and 2 with no value). Over amorphous materials of all sorts, they were 1% high and 2% for 50 bond lengths, and 1% high and 13% for 53 coordination numbers. No formation energy or thermal conductivity was compared. Magnetisations were compared almost only for alloys rich in Fe, Co and Ni. The spins start parallel, so a dilute alloy can keep a moment here and really be no ferromagnet, as Co₄₅Y₅₅ did, with 0.12 T. Moduli for which DFT relaxed the atoms under strain, as here, weren't compared with measurements. In those that were, a learned potential proposed how the atoms shift, which relaxes them less fully, and so gives stiffer values. So this record's method is probably further below measured moduli, on average, than that comparison shows.", "properties": {"density": {"bar": "missed, with an error in a change of 9%, against a bar of 5.5% and 80% for predicting no change", "least_change_taken_as_resolved": "10%"}, "Young's modulus": {"bar": "unchecked", "least_change_taken_as_resolved": "22%"}}}, "atoms_in_the_cell": {"Ca": 13, "Cu": 16, "Ni": 61, "Ti": 10}, "density_g_per_cm3": 6.748, "youngs_modulus_gpa": 88.693, "mean_coordination": 11.76, "mean_bond_length_angstrom": 2.652, "formation_energy_ev_per_atom": -0.058, "bulk_modulus_gpa": 111.816, "shear_modulus_gpa": 32.422, "failures": [], "structure_from_the_learned_potential": {"cubic_cell_side_angstrom": 11.157, "positions_angstrom": {"Ca": [[2.727, 4.541, 3.293], [4.626, 2.188, 8.453], [6.751, 1.099, 5.386], [3.364, 5.978, 7.799], [2.974, 8.764, 6.202], [9.22, 5.798, 8.784], [7.519, 4.968, 5.428], [5.719, 1.552, 1.887], [8.536, 2.248, 7.977], [5.163, 9.223, 8.567], [2.054, 3.123, 6.483], [0.858, 2.474, 0.783], [6.883, 3.857, 10.778]], "Cu": [[2.399, 11.116, 7.891], [4.547, 0.023, 6.565], [7.95, 1.153, 10.802], [4.789, 4.278, 5.854], [10.491, 3.791, 6.262], [3.093, 0.445, 1.316], [6.048, 4.704, 7.953], [9.29, 2.193, 4.874], [10.296, 6.262, 6.127], [1.341, 6.581, 9.592], [4.374, 4.834, 10.082], [5.536, 3.833, 3.576], [2.408, 5.267, 0.305], [4.102, 2.137, 4.648], [5.533, 11.079, 10.773], [3.574, 2.66, 11.084]], "Ni": [[9.227, 6.812, 2.107], [6.773, 0.355, 8.84], [0.214, 8.232, 5.061], [7.351, 10.338, 1.077], [0.775, 11.01, 2.037], [4.124, 6.471, 4.983], [1.498, 9.99, 4.071], [5.303, 6.155, 2.973], [8.834, 9.379, 2.643], [5.681, 6.818, 6.742], [0.207, 4.953, 1.729], [8.157, 9.687, 5.044], [10.696, 8.4, 9.655], [2.571, 9.34, 2.089], [0.317, 1.331, 5.18], [0.616, 10.297, 6.264], [0.695, 7.684, 7.493], [10.557, 1.555, 2.912], [0.323, 3.473, 3.995], [10.701, 6.846, 0.259], [4.559, 8.439, 3.627], [7.934, 6.745, 0.016], [9.537, 0.082, 6.471], [4.996, 9.805, 1.638], [6.585, 7.539, 4.513], [0.011, 6.186, 3.781], [9.569, 3.077, 10.435], [3.586, 9.46, 11.004], [1.961, 1.394, 3.436], [7.792, 7.741, 6.593], [8.306, 0.554, 2.996], [11.089, 3.23, 8.682], [9.266, 4.864, 0.681], [7.636, 10.038, 7.334], [4.638, 4.426, 1.342], [0.11, 4.749, 10.464], [1.609, 1.722, 9.308], [6.459, 10.076, 3.447], [6.196, 8.554, 10.972], [2.078, 8.935, 9.077], [2.274, 7.598, 3.851], [1.456, 6.799, 1.92], [3.833, 7.25, 10.235], [7.686, 2.943, 3.281], [3.244, 0.37, 10.095], [0.654, 5.24, 7.774], [9.135, 8.744, 0.356], [6.15, 6.623, 9.313], [0.09, 10.366, 8.523], [8.03, 8.232, 9.151], [10.462, 1.026, 9.877], [5.832, 9.338, 5.727], [1.618, 8.158, 0.093], [8.945, 2.393, 1.402], [2.124, 3.983, 9.423], [1.54, 6.143, 5.623], [0.133, 1.279, 7.499], [7.258, 5.161, 2.125], [9.771, 11.107, 1.018], [5.675, 6.292, 0.476], [2.52, 0.477, 5.556]], "Ti": [[6.874, 7.909, 2.058], [9.123, 7.625, 4.326], [9.54, 4.336, 3.048], [9.815, 8.832, 7.139], [11.154, 8.64, 2.136], [3.821, 7.37, 1.476], [3.92, 10.739, 3.789], [10.263, 10.643, 4.229], [0.992, 10.433, 10.835], [8.946, 10.311, 9.664]]}}, "structure_relaxed_by_dft": {"cubic_cell_side_angstrom": 11.126, "positions_angstrom": {"Ca": [[2.71, 4.52, 3.303], [4.727, 1.942, 8.44], [6.752, 1.093, 5.255], [3.392, 5.905, 7.746], [2.926, 8.706, 6.189], [9.147, 5.827, 8.745], [7.555, 4.917, 5.495], [5.658, 1.587, 1.974], [8.423, 2.073, 8.067], [5.078, 9.208, 8.428], [2.084, 3.118, 6.474], [0.954, 2.488, 0.713], [6.88, 3.842, 10.827]], "Cu": [[2.448, 0.001, 7.708], [4.47, 0.022, 6.293], [8.068, 1.179, 10.906], [4.857, 4.177, 5.885], [10.432, 3.693, 6.304], [3.086, 0.428, 1.259], [6.025, 4.579, 8.0], [9.241, 2.228, 4.801], [10.277, 6.184, 6.062], [1.389, 6.552, 9.512], [4.397, 4.748, 10.028], [5.526, 3.883, 3.583], [2.442, 5.265, 0.283], [4.108, 2.121, 4.627], [5.156, 0.136, 10.879], [3.654, 2.538, 10.959]], "Ni": [[9.167, 6.881, 2.085], [6.999, 10.579, 9.682], [0.14, 8.211, 5.05], [7.246, 10.333, 1.007], [0.82, 10.991, 2.084], [4.113, 6.392, 4.974], [1.466, 9.883, 4.055], [5.268, 6.167, 2.962], [8.754, 9.406, 2.61], [5.688, 6.666, 6.7], [0.217, 4.934, 1.679], [8.111, 9.662, 5.097], [10.766, 8.38, 9.599], [2.516, 9.277, 2.044], [0.285, 1.392, 5.13], [0.554, 10.302, 6.209], [0.668, 7.649, 7.455], [10.61, 1.588, 2.881], [0.279, 3.529, 4.006], [10.667, 6.845, 0.25], [4.561, 8.406, 3.667], [7.862, 6.8, 11.117], [9.483, 0.155, 6.344], [4.942, 9.78, 1.683], [6.582, 7.484, 4.531], [11.121, 6.194, 3.747], [9.546, 3.119, 10.407], [3.603, 9.379, 10.97], [1.973, 1.51, 3.383], [7.66, 7.851, 6.673], [8.299, 0.647, 2.849], [11.028, 3.239, 8.659], [9.225, 4.938, 0.664], [7.643, 10.168, 7.438], [4.591, 4.393, 1.335], [0.116, 4.768, 10.408], [1.652, 1.778, 9.141], [6.472, 10.015, 3.445], [6.041, 8.559, 10.907], [2.133, 8.919, 9.058], [2.261, 7.574, 3.857], [1.478, 6.752, 1.927], [3.84, 7.195, 10.172], [7.658, 3.004, 3.239], [2.953, 0.191, 9.98], [0.623, 5.224, 7.735], [9.149, 8.777, 0.342], [6.136, 6.597, 9.24], [0.29, 10.377, 8.517], [7.93, 8.347, 9.187], [10.571, 1.112, 9.882], [5.802, 9.325, 5.695], [1.631, 8.071, 0.082], [9.05, 2.541, 1.448], [2.14, 4.006, 9.365], [1.532, 6.137, 5.609], [0.096, 1.299, 7.439], [7.255, 5.233, 2.176], [9.82, 11.089, 1.042], [5.628, 6.254, 0.458], [2.423, 0.496, 5.428]], "Ti": [[6.819, 7.928, 2.017], [9.041, 7.63, 4.306], [9.502, 4.425, 3.029], [9.775, 8.863, 7.101], [11.1, 8.591, 2.171], [3.814, 7.35, 1.479], [3.786, 10.693, 3.711], [10.174, 10.637, 4.153], [0.929, 10.298, 10.93], [9.267, 10.336, 9.622]]}}, "run_times": ["tight r²SCAN relaxation in our DFT code, 6 runs (100 atoms): 28 to 50 s each on 16 vCPUs (AMD EPYC, Intel Xeon).", "r²SCAN relaxations in our DFT code at a strain of each sign, 27 runs (100 atoms): 57 to 224 s each on 16 vCPUs (AMD EPYC, Intel Xeon)."]}